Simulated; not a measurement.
{"reaction": "ReMe(CO)5 → Re(CO)5 + Me", "what": "Loss of Me from pentacarbonyl(methyl)rhenium as a radical, in the gas", "ligands": {"Me": "methyl", "CO": "carbonyl"}, "about": "Each species is calculated as one uncharged molecule in vacuum, in its lowest form found, whatever its form in a real solid, liquid or vapour. Molecules are chosen to fill series, and some have never been made.", "series": ["Loss of X from Re(CO)5X as a radical, in the gas"], "method": {"program": "The DFT code, in Gaussian basis sets, with all electrons and scalar relativity (X2C).", "structures": "Shapes, conformers and spins were searched with the learned potential OrbMol-v2. The lowest few of each spin were then relaxed in PBE0-D3(BJ), which also gave the harmonic vibrations. That used x2c-TZVPPall on C and H, and the energies' basis on other atoms.", "energies": "Single points on those structures, each with a search for lower electronic states, in x2c-TZVPPall (quadruple zeta from K on) with added diffuse functions, and with no counterpoise correction. Open shells are unrestricted, and so is a singlet where that lowers it. Each species has the spin that is lowest in ωB97M-V, which is the main method. ωB97M(2) is a double hybrid. Its second-order term can fail badly for a partly filled d shell, above all in the first row.", "CCSD(T)": "On restricted Hartree–Fock orbitals, in x2c-TZVPPall, plus MP2's change on going to x2c-QZVPPall with added diffuse functions. Hf to Hg instead have cc-pwCVTZ-PP and cc-pwCVQZ-PP, with core potentials. The valence is correlated, with any shells just under it, and the rest is frozen. It isn't extrapolated to a complete basis.", "thermal_terms": "An ideal gas at 1 bar, of rigid rotors with PBE0-D3(BJ)'s unscaled harmonic vibrations. The entropy of modes under about 100 cm⁻¹ is damped by Grimme's formula. Only one conformer counts, so entropies and free energies of floppy molecules are rough. All the methods share these terms, and the spin–orbit shift.", "charges_and_bond_orders": "Intrinsic charges and spin populations come from the DFT code's own form of intrinsic atomic orbitals, and bond orders are Wiberg–Mayer indices in similar orbitals.", "spin_orbit_coupling": "Its shift is that of self-consistent two-component PBE0, in a triple-zeta basis with spin–orbit core potentials on heavy atoms. A light degenerate radical has its first-order lowering instead, and a free F, Cl or Br atom has its hydride's shift plus that lowering (an atom's from the DFT code's built-in PBE atom)."}, "check_against_measurements": "On 30 measured transition metals' bond enthalpies (nearly all to F, Cl or methyl, and none of them to Zr or Hf), ωB97M-V is off by a mean of 18 kJ/mol (4.8%), and passes the marks that were set beforehand. Its changes between like molecules are 23% off, and 47 of the 49 clear ones have the right sign. The other methods' mean errors are PBE0-D3(BJ) 3.7%, r²SCAN-D4 6.2%, ωB97M(2) 5.3%, CCSD(T) 3.8% on 25. CCSD(T)'s leaves out 1 case with a free Cu atom or opposed spins, withheld by a rule made after this check showed that such values can be far off.", "check_of_the_search": "Of 139 random reactions that were searched again, with 2.5 times the effort and other random starts, 0 of 263 species and 2 of 32 saddles came out over 4 kJ/mol lower. The largest fall in a barrier was 41 kJ/mol (13%). The reaction enthalpies moved by a mean of 0.1 kJ/mol (0.04%). That leaves out 1 whose repeat hadn't ended.", "products_less_reactants": {"enthalpy_at_298_K_kJ_per_mol": {"ωB97M-V": 239.7, "PBE0-D3(BJ)": 220.9, "r²SCAN-D4": 206.6, "ωB97M(2)": 248.4, "CCSD(T)": 240.6}, "agreement": "The 5 values agree on its sign. They span 42 kJ/mol, or 17% of ωB97M-V's.", "its_parts_kJ_per_mol": {"ωB97M-V electronic energy": 255.2, "spin–orbit shift": -0.8, "PBE0-D3(BJ) zero-point energy": -18.2, "heating to 298 K": 3.6}, "PBE0-D3(BJ)_entropy_at_298_K_J_per_mol_K": 146, "ωB97M-V_Gibbs_energy_at_1_bar_kJ_per_mol": {"298 K": 196, "500 K": 165, "700 K": 133}, "D3(BJ)_dispersion's_part_of_PBE0's_value_kJ_per_mol": 8.6}, "the_broken_bond_in_PBE0-D3(BJ)": {"ligand": "Me", "distances_Å": {"Re–C": 2.273}, "bond_order": 0.52, "relaxed_force_constant_N_per_m": 163, "ligand's_intrinsic_charge_e": -0.33, "ligand's_Bader_charge_e": -0.33, "electronic_energy_to_part_the_unrelaxed_fragments_kJ_per_mol": 279, "their_relaxation_afterwards_kJ_per_mol": {"the rest": -6, "the ligand": -37}}, "ceilings_on_the_rate": {"method": "A rough ceiling, as no path was searched: the equilibrium constant, times the rate at which the two products would rejoin if every collision of hard spheres 5 Å across did so, and at most kT/h. A barrier to rejoining, a change of spin or the need to line up makes the real rate lower, perhaps by powers of ten. It's the forward rate alone, in the high-pressure limit, so a small molecule at a reactor's pressure can be far slower, and a surface far faster. The rates aren't checked against measurements, and an error of 10 kJ/mol changes one 8-fold at 300 °C. The methods share their entropies, whose error can be tenfold too, and isn't in the spread.", "200 °C": {"log10_of_the_rate_per_s": {"ωB97M-V": -8.7, "PBE0-D3(BJ)": -6.6, "r²SCAN-D4": -5.0, "ωB97M(2)": -9.6, "CCSD(T)": -8.8}, "spread_across_methods_in_powers_of_ten": 4.6, "in_ωB97M-V": {"set_by": "the products' parting", "ΔH_kJ_per_mol": 240, "log10_of_the_prefactor_of_exp(−ΔH/RT)_per_s": 17.8}}, "300 °C": {"log10_of_the_rate_per_s": {"ωB97M-V": -4.0, "PBE0-D3(BJ)": -2.3, "r²SCAN-D4": -1.0, "ωB97M(2)": -4.8, "CCSD(T)": -4.1}, "spread_across_methods_in_powers_of_ten": 3.8, "in_ωB97M-V": {"set_by": "the products' parting", "ΔH_kJ_per_mol": 239, "log10_of_the_prefactor_of_exp(−ΔH/RT)_per_s": 17.8}}, "400 °C": {"log10_of_the_rate_per_s": {"ωB97M-V": -0.8, "PBE0-D3(BJ)": 0.7, "r²SCAN-D4": 1.8, "ωB97M(2)": -1.4, "CCSD(T)": -0.8}, "spread_across_methods_in_powers_of_ten": 3.2, "in_ωB97M-V": {"set_by": "the products' parting", "ΔH_kJ_per_mol": 239, "log10_of_the_prefactor_of_exp(−ΔH/RT)_per_s": 17.8}}}, "species": [{"species": "ReMe(CO)5", "name": "pentacarbonyl(methyl)rhenium", "formula": "C6H3O5Re", "spin": "singlet", "spins_tried": ["singlet", "triplet", "quintet"], "starts_relaxed": {"by the learned potential": 28, "by DFT, until clearly higher": 3}, "in_PBE0-D3(BJ)": {"bonds_to_the_centre": [{"ligand": "Me", "count": 1, "distances_Å": {"Re–C": 2.273}, "bond_order": 0.52, "relaxed_force_constant_N_per_m": 163, "ligand's_intrinsic_charge_e": -0.33}, {"ligand": "CO", "count": 4, "distances_Å": {"Re–C": 1.989}, "bond_order": 0.81, "relaxed_force_constant_N_per_m": 267, "ligand's_intrinsic_charge_e": -0.01}, {"ligand": "CO", "count": 1, "distances_Å": {"Re–C": 1.962}, "bond_order": 0.94, "relaxed_force_constant_N_per_m": 318, "ligand's_intrinsic_charge_e": -0.1}], "angles_degrees": {"C–Re–C": [85, 86, 87, 89, 90, 94, 95, 171, 179]}, "centre's_charge_e": {"intrinsic": 0.48, "Bader": 1.34}, "dipole_moment_D": 0.09, "highest_filled_level_eV": -7.58, "orbital_gap_eV": 5.8, "zero_point_energy_kJ_per_mol": 207.2, "entropy_at_298_K_J_per_mol_K": 495, "strongest_harmonic_infrared_bands_[cm⁻¹,km/mol]": [[410, 134], [619, 146], [638, 113], [2088, 1044], [2112, 3668]], "atoms_Å": "Re 0.000 0.000 0.000; C 0.450 1.256 1.840; H 0.838 2.236 1.563; H 1.197 0.772 2.469; H -0.443 1.411 2.446; C -0.180 1.730 -0.965; O -0.274 2.741 -1.472; C -1.913 0.118 0.532; O -2.990 0.215 0.875; C 1.969 0.055 -0.286; O 3.096 0.115 -0.408; C -0.359 -1.093 -1.589; O -0.564 -1.730 -2.515; C 0.225 -1.562 1.212; O 0.360 -2.422 1.941"}}, {"species": "Re(CO)5", "name": "pentacarbonylrhenium", "formula": "C5O5Re", "spin": "doublet", "⟨S²⟩_in_ωB97M-V": 0.758, "spins_tried": ["doublet", "quartet"], "starts_relaxed": {"by the learned potential": 22, "by DFT, until clearly higher": 4}, "in_PBE0-D3(BJ)": {"bonds_to_the_centre": [{"ligand": "CO", "count": 4, "distances_Å": {"Re–C": 1.99}, "bond_order": 0.85, "relaxed_force_constant_N_per_m": 274, "ligand's_intrinsic_charge_e": -0.09}, {"ligand": "CO", "count": 1, "distances_Å": {"Re–C": 1.908}, "bond_order": 1.09, "relaxed_force_constant_N_per_m": 376, "ligand's_intrinsic_charge_e": -0.08}], "angles_degrees": {"C–Re–C": [89, 95, 169]}, "centre's_charge_e": {"intrinsic": 0.42, "Bader": 1.19}, "centre's_intrinsic_spin_population": 0.33, "dipole_moment_D": 0.62, "highest_filled_level_eV": -5.99, "orbital_gap_eV": 2.3, "zero_point_energy_kJ_per_mol": 110.8, "entropy_at_298_K_J_per_mol_K": 446, "strongest_harmonic_infrared_bands_[cm⁻¹,km/mol]": [[417, 62], [605, 106], [615, 98], [2086, 1033], [2094, 3884]], "atoms_Å": "Re 0.000 0.000 0.000; C -1.432 -1.241 -0.609; O -2.253 -1.944 -0.964; C 1.252 -0.836 -1.302; O 1.965 -1.307 -2.054; C 1.324 1.452 0.314; O 2.078 2.288 0.485; C -1.360 1.047 1.007; O -2.141 1.651 1.574; C 0.545 -1.066 1.486; O 0.871 -1.705 2.376"}}, {"species": "Me", "name": "methyl radical", "formula": "CH3", "smiles": "[CH3]", "spin": "doublet", "⟨S²⟩_in_ωB97M-V": 0.753}], "run_times": ["search over shapes, conformers and spins, with the learned potential OrbMol-v2, 3 runs (4 to 15 atoms): 14 to 101 s each on 4 vCPUs (AMD EPYC).", "PBE0-D3(BJ) relaxations and vibrations, in the DFT code, 2 runs (11 to 15 atoms): 1,449 to 1,627 s each on 8 vCPUs (AMD EPYC).", "single points in four functionals, with PBE0's charges and bond orders, in the DFT code, 2 runs (11 to 15 atoms): 106 to 302 s each on 8 vCPUs (AMD EPYC).", "PBE0-D3(BJ) relaxations and vibrations, in the DFT code (4 atoms): 14 s on 4 vCPUs (Intel Xeon).", "single points in four functionals, with PBE0's charges and bond orders, in the DFT code (4 atoms): 15 s on 4 vCPUs (AMD EPYC).", "PBE0 single points without and with spin–orbit coupling, in the DFT code, 2 runs (11 to 15 atoms): 24 to 29 s each on 8 vCPUs (AMD EPYC).", "CCSD(T) in a triple-zeta basis, and MP2 in a quadruple-zeta one, in the DFT code (15 atoms): 902 s on 32 vCPUs (AMD EPYC).", "CCSD(T) in a triple-zeta basis, and MP2 in a quadruple-zeta one, in the DFT code (11 atoms): 67 s on one H200.", "PBE0 single points without and with spin–orbit coupling, in the DFT code (4 atoms): 3 s on 4 vCPUs (AMD EPYC).", "CCSD(T) in a triple-zeta basis, and MP2 in a quadruple-zeta one, in the DFT code (4 atoms): 4 s on 4 vCPUs (AMD EPYC).", "PBE0-D3(BJ) single points of the two unrelaxed fragments, in the DFT code (11 atoms): 18 s on 8 vCPUs (AMD EPYC)."]}